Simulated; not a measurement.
{"subject": "Diffusion of one Sb adatom on bare RuAl(110)", "series": ["Adatoms on bare RuAl(110), in which the adatom changes", "Sb adatoms on bare faces of compounds and semiconductors, in which the substrate changes"], "substrate": "The cell has Al₃₂Ru₃₂ and one adatom, in 11.91 × 10.31 Å at 125°, and is 21.8 Å high. The slab was cut from the bulk crystal, with 4 atomic layers. The lowest 2 are held at the bulk's places. Its lattice constants are r²SCAN+rVV10's. In r²SCAN+rVV10 this slab is slightly lower with weak magnetic moments, which may be an artefact of the functional. The clean slab was relaxed in each semilocal method, also from one random shake, which found nothing lower by over 0.02 eV.", "method": {"rev-vdW-DF2": "Plane-wave PAW in the DFT code, with a cutoff of 420 eV (the middle of a smooth one), 3 × 3 k-points centred on Γ, Gaussian smearing of 0.15 eV extrapolated to zero, and a dipole correction. Sites and saddles were run without spin, unless a test of each found a lower magnetic state. Each site and saddle is converged to 0.03 eV/Å on DFT's own forces, and each saddle's DFT curvature along its path is negative or nearly zero, unless a doubt says otherwise. Forces had an SCF tolerance of 1e-6 eV an atom, which is looser than the default. Each energy had the default, and the program's search for lower electronic states. In a magnetic slab that search keeps the order of the slab's moments.", "r²SCAN+rVV10": "Converged in the same way in the same cell, with a cutoff of 450 eV. Its points began at rev-vdW-DF2's, and it had no search of its own for other sites or paths.", "RPBE": "Converged in the same way in the same cell, with a cutoff of 420 eV. Its points began at rev-vdW-DF2's, and it had no search of its own for other sites or paths.", "search": "The learned potential PET-MAD-S v1.6.0 and then PET-OMat-S v1.0.0, corrected to this case's 18 rev-vdW-DF2 points, proposed the structures. From 9 unlike places it found 2 sites and traced 3 paths between sites. Exchange with the surface's atoms isn't covered. Every energy here is DFT's, but which sites a saddle joins, and the stability of each point in other directions, rest on that corrected potential.", "left_out": "The energies have no zero-point or thermal part, and no spin–orbit coupling. The cell is neutral, and the surface has no defects but those named."}, "known_errors": ["Against 87 measured barriers on flat faces, mostly of metals, r²SCAN+rVV10's median error is 26% (0.08 eV), more often too high than too low, which misses our mark of 20%. Between cases that share an adatom or a substrate and differ by over 0.1 eV, it has the right order in 169 of 186 pairs, with a mean error of 47% of the mean difference. The measurements have errors too, and those of different laboratories sometimes differ severalfold. Only 9 of them aren't on metals (Ge(001), Si(001), TiO2(110), graphene), and there the median error is 31% (0.09 eV), or 26% in PBEsol.", "Against 26 measured adsorption energies of metal atoms, nearly all on metals, r²SCAN+rVV10's median error is 26% (0.53 eV; always guessing the measured median gives 15%), and it binds too strongly in 21. That misses our mark of 10%.", "A harder search from other starts, begun on another potential, was made for 19 random cases of this sort (4 slower ones, on the less symmetric faces above all, had not ended, and may do worse). It changed 1 of 18 barriers by over 0.03 eV (+0.12 eV), and 3 more had a value in only one of the searches. Rearranged structures are only met by chance, and it met one over 0.1 eV below the usual search's lowest in 4 of those cases. In one its lowest site was 0.1 eV (3%) lower.", "Thicker or wider slabs of this sort weren't tried with an adatom."], "meanings": "An adsorption energy is from the clean slab and the free atom, and is negative where the atom binds. A barrier for hopping is the highest saddle on the lowest route that was found from the adatom's lowest site to a copy of it, less that site's energy. A structure counts as rearranged, and not as a site, if an atom of the slab has left its place, or if the adatom lies over 2 Å below where it would touch the slab from above (by covalent radii).", "doubts": ["Some of these results are doubtful; see the notes after them."], "energies_eV": {"barrier for hopping, in the easiest direction": {"rev-vdW-DF2": 0.672, "r²SCAN+rVV10": 0.729, "RPBE": 0.641}, "adsorption energy": {"rev-vdW-DF2": -4.31, "r²SCAN+rVV10": -4.348, "RPBE": -3.594}}, "agreement_between_methods": ["The barrier for hopping spans 0.088 eV among these 3 methods, or 13% of their mean size.", "The adsorption energy spans 0.754 eV among these 3 methods, or 18% of their mean size.", "They agree on the sign of each energy that more than one of them gives."], "rates_per_second": {"about": "At 25, 100, 250 and 400 °C, for crossing one copy of that saddle from the site that its barrier counts from, by transition-state theory with no tunnelling or recrossing. Every method takes rev-vdW-DF2's prefactors, which treat the adatom alone, on a held slab, as a quantum harmonic oscillator. The prefactors haven't been checked against measurements, and an error of 0.1 eV in a barrier changes a rate 49-fold at 25 °C and 5.6-fold at 400 °C.", "hopping, in the easiest direction": {"prefactor": "2.2e12, 2.2e12, 2.2e12, 2.2e12 (from vibrations of 1.6, 3.2 and 5.0 THz at the site, and 2.4 and 4.9 THz across the saddle)", "rev-vdW-DF2": "9.7e0, 1.9e3, 7.4e5, 2.1e7", "r²SCAN+rVV10": "1.1e0, 3.2e2, 2.1e5, 7.7e6", "RPBE": "3.3e1, 4.9e3, 1.5e6, 3.5e7", "fastest_over_slowest": "31, 15, 7, 4.6"}}, "routes_in_rev-vdW-DF2": {"barrier for hopping, in the easiest direction": "Routes of this height span the whole plane. On the corrected potential one of them has 1 move, of 3.0 Å, and advances by (-3.0, 0.0) Å."}, "sites_and_saddles_in_rev-vdW-DF2": {"lowest site": {"nearest_neighbours_A": "2 Ru at 2.57", "height_over_the_clean_slab's_outermost_atom_A": 2.08, "most_displaced_atom_of_the_slab": "Ru, by 0.12 Å", "adatom's_Bader_charge_e": 0.05, "adatom's_Hirshfeld_moment_muB": 0.0, "change_in_the_work_function_eV": -0.15, "atoms_around_the_adatom_A": "Sb 0.00 0.00 0.00; Ru 1.57 0.00 -2.03; Ru -1.57 0.00 -2.03; Al 0.00 -2.11 -2.11; Al 0.00 2.11 -2.11; Al 0.00 0.00 -4.16"}, "saddle of the hop": {"energy_over_the_lowest_site_eV": 0.672, "nearest_neighbours_A": "1 Ru at 2.57, 1 Al at 2.63", "height_over_the_clean_slab's_outermost_atom_A": 2.13, "most_displaced_atom_of_the_slab": "Al, by 0.20 Å", "adatom's_Bader_charge_e": -0.21, "adatom's_Hirshfeld_moment_muB": 0.0, "change_in_the_work_function_eV": -0.03, "adatom's_rough_share_of_the_motion_along_the_path": 0.94, "atoms_around_the_adatom_A": "Sb 0.00 0.00 0.00; Ru -0.71 -1.31 -2.09; Al 0.95 0.88 -2.29; Al -2.12 0.85 -2.09; Ru 2.37 -1.27 -2.08; Ru -0.59 2.92 -2.13; Al 0.86 -3.36 -2.15"}, "other site 1": {"energy_over_the_lowest_site_eV": 0.382, "nearest_neighbours_A": "2 Al at 2.68, 2 Ru at 2.77", "height_over_the_clean_slab's_outermost_atom_A": 2.01, "most_displaced_atom_of_the_slab": "Al, by 0.19 Å", "adatom's_Bader_charge_e": -0.32, "adatom's_Hirshfeld_moment_muB": 0.0, "change_in_the_work_function_eV": -0.01, "atoms_around_the_adatom_A": "Sb 0.00 0.00 0.00; Al 1.64 0.00 -2.13; Al -1.64 0.00 -2.13; Ru 0.00 -2.01 -1.91; Ru 0.00 2.01 -1.91; Ru 0.00 0.00 -4.14"}}, "clean_surface": {"work_function_eV": {"rev-vdW-DF2": 4.91, "r²SCAN+rVV10": 4.83, "RPBE": 4.59}, "top_layer's_d_band_centre_from_the_Fermi_level_eV": {"rev-vdW-DF2": {"Ru": -0.86}}, "largest_Hirshfeld_moment_of_an_atom_muB": {"rev-vdW-DF2": 0.0, "r²SCAN+rVV10": 0.32, "RPBE": 0.0}}, "free_atom": {"moment_muB": {"rev-vdW-DF2": 3.0, "r²SCAN+rVV10": 3.0, "RPBE": 3.0}}, "notes_on_the_results": {"doubts": ["For the saddle of the hop, the program warned in r²SCAN+rVV10 that a lower magnetic order may exist.", "For the lowest site, the program warned in r²SCAN+rVV10 that it couldn't confirm the electronic state as the lowest.", "The clean slab is magnetic in r²SCAN+rVV10 (up to 0.32 μB on an atom), but not in rev-vdW-DF2 and RPBE. That magnetism may be an error of the functional, which its values then carry."]}, "run_times": ["r²SCAN+rVV10 relaxation of a clean slab (64 atoms): 1,254 s on 16 vCPUs (AMD EPYC).", "rev-vdW-DF2 relaxation of a clean slab, 2 runs (64 atoms): 90 to 283 s each on 16 vCPUs (AMD EPYC).", "search for sites and paths on the learned potential PET-MAD-S v1.6.0 (65 atoms): 79 s on 8 vCPUs (AMD EPYC).", "rev-vdW-DF2 single points that steer the search in the DFT code, 4 runs (65 atoms): 11 to 16 s each on one H100.", "search for sites and paths on the learned potential PET-OMat-S v1.0.0, corrected to the DFT points so far, 3 runs (65 atoms): 110 to 253 s each on 8 vCPUs (AMD EPYC, Intel Xeon).", "rev-vdW-DF2 points that settle a minimum, and its search for lower states, in the DFT code, 2 runs (65 atoms): 37 to 40 s each on one H100.", "rev-vdW-DF2 points that settle a saddle, and its search for lower states, in the DFT code (65 atoms): 36 s on one H100.", "rev-vdW-DF2 single point of a clean slab, with the search for lower states, in the DFT code (64 atoms): 183 s on 16 vCPUs (AMD EPYC).", "rev-vdW-DF2 states of a free atom in the DFT code (1 atoms): 35 s on 8 vCPUs (Intel Xeon).", "rev-vdW-DF2 single points for the adatom's vibrations in the DFT code, 2 runs (65 atoms): 20 s each on one H100.", "r²SCAN+rVV10 single point of a clean slab, with the search for lower states, in the DFT code (64 atoms): 363 s on 16 vCPUs (AMD EPYC).", "r²SCAN+rVV10 states of a free atom in the DFT code (1 atoms): 40 s on 8 vCPUs (AMD EPYC).", "r²SCAN+rVV10 points that settle a minimum, and its search for lower states, in the DFT code (65 atoms): 53 s on one H100.", "r²SCAN+rVV10 points that settle a saddle, and its search for lower states, in the DFT code (65 atoms): 70 s on one H100.", "RPBE relaxation of a clean slab, 2 runs (64 atoms): 79 to 199 s each on 16 vCPUs (AMD EPYC).", "RPBE single point of a clean slab, with the search for lower states, in the DFT code (64 atoms): 186 s on 16 vCPUs (AMD EPYC).", "RPBE states of a free atom in the DFT code (1 atoms): 14 s on 8 vCPUs (AMD EPYC).", "RPBE points that settle a minimum, and its search for lower states, in the DFT code (65 atoms): 23 s on one H100.", "RPBE points that settle a saddle, and its search for lower states, in the DFT code (65 atoms): 27 s on one H100."]}